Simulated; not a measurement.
{"formula": "ZnBe2Te3", "space_group": "Cc", "property": "band gap", "method": {"name": "HSE06, without phonons or spin–orbit coupling, but for the values that name the coupling", "program": "dft", "known_error": "In our tests on 150 semiconductors to which it gave 1 to 4 eV, HSE06 missed the measured gap by 0.3 eV on average, and was up to about 1 eV too narrow in ionic ones."}, "notes": ["The change that spin–orbit coupling makes to the gap is from HSE06 made self-consistent with it.", "In our tests on 16 gaps under 4 eV, HSE06 with the coupling was 0.2 eV narrower than measured on average, and it can be 1 eV narrower in an ionic crystal.", "Coordinates of k are in the reciprocal axes of the conventional cell."], "structure": {"cell": {"a": 7.108, "b": 12.336, "c": 7.1, "beta": 109.23}, "sites": [["Zn", "4a", 0, 0.0858, 0], ["Be", "4a", 0.0001, 0.4168, 0.0008], ["Be", "4a", 0.0013, 0.2537, 0.5013], ["Te", "4a", 0.1082, 0.4181, 0.3688], ["Te", "4a", 0.1329, 0.26, 0.8704], ["Te", "4a", 0.1369, 0.0931, 0.39]], "relaxed_in": "r²SCAN", "starting_structure": "a calculated one from the Alexandria database"}, "values": {"band_gap_eV": 2.77, "gap_type": "indirect", "valence_top_at": "Γ", "conduction_bottom_at": "zone-boundary point k = (0, 1, 0)", "least_direct_gap_eV": 3.14, "least_direct_gap_at": "zone-boundary point k = (0, 1, 0)", "band_gap_with_spin_orbit_eV": 2.46, "least_direct_gap_with_spin_orbit_eV": 2.9}, "ground_state": {"method": "r²SCAN", "program": "dft", "energy_above_hull_meV_per_atom": 10, "band_gap_eV": 2.39, "band_gap_with_spin_orbit_eV": 2.12, "magnetic_order": "none"}, "run_times": {"this_property": ["HSE06 single point with band energies, 2 runs (12 atoms): 48 s (18 k-points, bands at 2 k-points) and 70 s (36 k-points, bands at 3 k-points) on 16 vCPUs.", "HSE06+SOC single point with band energies (12 atoms, 18 k-points, bands at 2 k-points): 7.8 min on 16 vCPUs (AMD EPYC).", "Together these used 2.6 vCPU-hours."]}}